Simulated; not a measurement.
{"formula": "TiO2", "space_group": "Pbcn", "property": "point defect", "of": {"defect": "Sm on Ti's site"}, "method": {"name": "r²SCAN supercell at one k-point, searched from several starting structures in PBEsol, corrected for its size, and set against HSE06's band edges, with the 4f electrons of Sm held in the core, as many as Sm³⁺ has", "program": "VASP 6.6.1, with our DFT code for the band edges and the permittivity, and pydefect 0.10.1 for the correction", "known_error": "This sort of defect wasn't checked systematically, but donors' levels deeper than 0.1 eV were 0.4 eV from measured ones on average, and anion vacancies' 0.6 eV; any level at which the 4f shell of Sm gains or loses an electron is missing, and so is any charge that needs one, and localised holes were up to 0.8 eV too deep; formation energies were 0.5 eV off for Schottky and Frenkel pairs, nearly all in halides, and a like calculation of neutral oxygen vacancies was 0.8 eV off."}, "notes": ["Charges from +1 to −1 were calculated, in a supercell of 96 atoms whose images lie 10.6 Å apart. There, at one mean-value k-point, away from Γ, VASP relaxed ten defect structures with PBEsol, and then, with r²SCAN, the best at each charge that the defect held. A relaxation stops, often at its first step in the second functional, once it is predicted to gain under 4 meV more in the first or 8 meV in the second, and that gain is counted. One that runs out of steps may have up to 50 meV left. The size correction (after Kumagai and Oba) uses a static permittivity of 31 to 88 by axis.", "The 4f electrons of Sm are held in the core, so any band edge, level or trapping that they would bring is left out.", "This Sm has no valence electron left to give once the defect's charge is −1, so at +1 the further holes are on the host's atoms. Only the nearest neighbours are listed, so longer bonds may be left out. In such a compound of Ti, HSE06's gap may be too wide as well as too narrow, and the levels' depths err with it. The edges' error also passes into the formation energies of charged states, and of those with a shallow or localised carrier.", "The remaining notes are on the crystal's structure and ground state.", "A real form can lie above another if it is made at high pressure or temperature. DFT can also misrank two forms, as r²SCAN puts rutile above anatase, and hcp Co above bcc.", "In a wide-gap oxide of Ti, V, Nb, Ta, Mo or W, the gap in r²SCAN is typically 0 to 15% below the measured edge of absorption, by our tests."], "caution": "Some of these results are doubtful; see the notes after them.", "structure": {"cell": {"a": 4.545, "b": 5.513, "c": 4.894}, "sites": [["Ti", "4c", 0, 0.1757, 0.25], ["O", "8d", 0.2289, 0.1182, 0.5808]], "relaxed_in": "r²SCAN", "starting_structure": "a measured one from the Crystallography Open Database"}, "values": {"host_band_gap_eV": 4.19, "stable_charges": [1, 0, -1], "transition_levels": [{"charges": "+1/0", "above_valence_band_eV": null, "below_conduction_band_eV": null}, {"charges": "0/-1", "above_valence_band_eV": null, "below_conduction_band_eV": null}], "formation_energy_with_fermi_level_at_valence_band_top_eV": {"+1": 3.55, "0": null, "-1": 4.08}, "formation_energy_with_fermi_level_in_mid_gap_eV": 1.99, "growth_for_these_energies": {"favours_the_defect": "most", "chemical_potentials_from_elements_at_0_K_eV": {"Sm": -8.42, "Ti": -7.76}, "in_equilibrium_with": ["O₂ gas at 1000 K and 1 bar", "solid Sm₂Ti₄O₁₁ (structure by analogy)"]}, "unpaired_electrons_outside_4f_shells": {"+1": 0, "0": 1, "-1": 0}}, "ground_state": {"method": "r²SCAN", "program": "our DFT code", "energy_above_hull_meV_per_atom": 8, "magnetic_order": "none"}, "notes_on_the_results": {"notes": ["Aligned by the mean electrostatic potential, HSE06's valence-band top lies 0.61 eV below r²SCAN's, and its conduction-band bottom 0.56 eV above r²SCAN's, whose gap is 3.02 eV with the supercell's settings. Unless it is said below, a deep level stays put while those edges move, so its depth changes by that edge's shift.", "The charges' crossing (+1/−1) lies 0.27 eV above the valence-band top.", "At a charge of −1, it has 6 O at 2.13 to 2.37 Å, where Ti had 6 O at 1.87 to 2.10 Å. At a charge of +1, it has 7 O at 2.15 to 2.56 Å, where Ti had 6 O at 1.87 to 2.10 Å, and lies 0.5 Å off the site, and one O atom has moved 1.1 Å off its site, and two O have formed a bond of 1.48 Å. At a charge of 0 the defect has the localised hole. 58% of its orbital is on one O, with 12% on another O nearby. The first O's 2 bonds to Ti, of 1.82 to 2.00 Å, lengthen by between 0.07 and 0.17 Å, and its bond to Sm, of 2.26 Å, lengthens by 0.03 Å.", "The following capture's numbers are only for information, and aren't settled, since the energy of one of its two charges isn't. At a charge of 0 the defect can capture an electron from the conduction-band bottom, which frees 3.75 eV. The atoms then move, by 1.8 amu^½ Å in mass-weighted distance, and give 0.87 eV to phonons, so the emission peaks at 2.88 eV. Of that relaxation, 0.24 eV is the correction for the cell's size, mostly for the ions' polarisation beyond it. The motion and its forces are only those within the cell. By the forces that set off that motion, the phonons' mean energy is 60 meV, and so the Huang–Rhys factor is 14. That makes the band 0.54 eV wide at half its height in the cold, and 0.60 eV at 300 K. The two states' parabolas cross 2.4 eV up, which is the classical barrier to capture without light. Any error in HSE06's gap passes into these energies.", "A hole traps itself beside it by 0.44 eV, and in the perfect crystal by 0.31 eV, so the defect hardly binds it, and the energy and levels at a charge of 0 aren't counted.", "These numbers aren't settled, and are only for information. With the Fermi level at the valence-band top, the formation energy came out at 3.65 eV at a charge of 0. A localised carrier's energy is from an orbital of the distorted cell without it, and moves with its band edge from r²SCAN to HSE06. Counted from the valence-band top, the runs put the level (+1/0) at 0.10 eV and the level (0/−1) at 0.44 eV.", "O₂ is taken as no richer than at 1000 K and 1 bar, and all else is at 0 K. With the Fermi level less than 0.11 eV below the conduction-band bottom its energy is below zero, so it would form until it had pushed the Fermi level back. The supercell's shape and volume were held, and the strain around this Sm reaches its images, so the formation energies may be too high or too low.", "The remaining notes are on the crystal's structure and ground state.", "The crystal lies 8 meV per atom above another structure of this formula, a measured one (COD 7206075) in space group I4_1/amd."]}, "run_times": {"this_property": ["Our DFT code, r²SCAN single point (12 atoms, 72 k-points): 7 s on 4 vCPUs (AMD EPYC).", "Our DFT code, HSE06 single point with band energies (12 atoms, 54 k-points, bands at 4 k-points): 35 s on 16 vCPUs (AMD EPYC).", "Our DFT code, r²SCAN single point with band energies (12 atoms, 192 k-points, bands at 4 k-points): 8 s on 4 vCPUs (AMD EPYC).", "Our DFT code, r²SCAN DFPT Γ-point phonons, permittivity and Born charges with their ground state (12 atoms, 72 k-points, further k-points of its own for the field's response): 19 s on 16 vCPUs (AMD EPYC).", "pydefect, finite-size charge corrections, 13 runs: 2 to 3 s each on 4 vCPUs (AMD EPYC), summing to 31 s.", "Its runs, timed or not, include those on the perfect crystal, and any on an element, but not those behind its hull of competing phases."]}}